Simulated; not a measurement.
{"formula": "Rb3Bi3ZrS8", "space_group": "R-3m", "property": "relaxed structure and formation energy", "method": {"name": "r²SCAN+rVV10", "program": "dft"}, "notes": ["A learned potential took the relaxation's first steps, and DFT finished it. No distortion of lower symmetry was looked for, except any that an order of spins or orbitals brings, so the crystal may be unstable against one.", "The values with spin–orbit coupling rest on a further run, with no atom moved. All the others leave it out. In our tests on four compounds of Pb, formation energies lay 0.12 eV per atom below measured enthalpies on average without the coupling, and 0.03 below with it.", "The hull is built from a list of measured and predicted phases of these elements, in the same method. Most of those were relaxed by a learned potential and then loosely by DFT, which in a few left the potential's cell as it was.", "In our tests the cohesive energies of 22 transition metals missed by 0.4 eV per atom on average, and a compound carries its elements' errors in proportion.", "Without spin–orbit coupling, which lowers free atoms of Tl, Pb, Bi and Po, the cohesive energy is too high.", "A label such as S1 counts that element's sites, in the structure's order.", "Our list of phases has no other structure of this formula, so none was compared.", "Without spin–orbit coupling, the gap in r²SCAN+rVV10 of a compound of Pb, Bi or Po can be far wider than the real one, as it is in PbTe and Bi₂Te₃.", "With spin–orbit coupling a gap in r²SCAN+rVV10 is usually too narrow, so it needn't be nearer the real one than the gap without."], "structure": {"cell": {"a": 8.047, "c": 23.349}, "sites": [["Rb", "9d", 0.5, 0, 0.5], ["Bi", "9e", 0.5, 0, 0], ["Zr", "3a", 0, 0, 0], ["S", "6c", 0, 0, 0.2653], ["S", "18h", 0.1547, 0.8453, 0.0628]], "relaxed_in": "r²SCAN+rVV10", "before_relaxation": {"source": "a calculated one from the Alexandria database", "space_group": "R-3m", "cell": {"a": 8.143, "c": 23.652}, "sites": [["Rb", "9d", 0.5, 0, 0.5], ["Bi", "9e", 0.5, 0, 0], ["Zr", "3a", 0, 0, 0], ["S", "6c", 0, 0, 0.2659], ["S", "18h", 0.1544, 0.8456, 0.0619]]}}, "values": {"formation_energy_eV_per_atom": -1.116, "energy_above_hull_meV_per_atom": 4, "cohesive_energy_eV_per_atom": 3.83, "band_gap_eV": 2.12, "gap_is_direct": false, "least_direct_gap_eV": 2.31, "density_g_per_cm3": 4.68, "volume_Å3_per_atom": 29.1, "magnetic_order": "none", "formation_energy_with_spin_orbit_eV_per_atom": -1.045, "band_gap_with_spin_orbit_eV": 1.55, "least_direct_gap_with_spin_orbit_eV": 1.85, "dimensions_of_bonding": 3, "is_polar": false, "nearest_neighbours_Å": {"Zr–S": 2.61, "Bi–S": 2.81, "Rb–S": 3.27}, "neighbours": {"Rb": "6 S (2 at 3.27 and 4 at 3.30 Å)", "Bi": "6 S (2 at 2.81 and 4 at 2.82 Å) [BiS₆ octahedron, angles 80 to 100°]", "Zr": "6 S at 2.61 Å [ZrS₆ octahedron]", "S1": "3 Bi at 2.81 Å and 3 Rb at 3.27 Å", "S2": "1 Zr at 2.61 Å, 2 Bi at 2.82 Å and 2 Rb at 3.30 Å"}, "lowest_mixture_of_other_formulas": [{"formula": "RbBiS2", "space_group": "R-3m", "share_of_atoms": 0.533, "formation_energy_eV_per_atom": -0.934, "structure_is_from": "the Materials Project"}, {"formula": "RbBiZrS4", "space_group": "P1", "share_of_atoms": 0.467, "formation_energy_eV_per_atom": -1.332, "structure_is_from": "our own calculations"}], "energy_above_that_mixture_meV_per_atom": 4}, "notes_on_the_results": {"notes": ["Through its 6 S, Bi shares edges with 4 Bi and 2 Zr. Through its 6 S, Zr shares edges with 6 Bi. That count leaves out Rb.", "The formation energy is relative to bcc Rb, rhombohedral Bi, ω-Zr (lower in r²SCAN+rVV10 than its usual form) and orthorhombic S₈.", "The relaxed crystal is itself among the listed phases, one from Alexandria.", "No moments survive from a start with parallel spins.", "The band gap is indirect, from the zone-boundary point k = (0.5, 0, 0.5) to the zone-boundary point k = (0, 0, 1.5). The least direct gap lies at the zone-boundary point k = (0.5, 0, 0.5). Here k is in the reciprocal axes of the conventional cell."], "on_the_method": {"known_error": "On compounds with a large volume per atom in our tests, it missed measured formation enthalpies by 0.06 eV per atom and volumes by 1.7% on average. Its competing phases and elements may have used any of our builds. Put on one zero, their energies agreed within 0.13 meV per atom in nine of ten, but about one magnetic run in fifty ended in another state."}}, "run_times": {"relaxation_and_ground_state": ["The learned potential PET-MAD, first guess at the structure, which DFT may not use (15 atoms): 11 s on 4 vCPUs (AMD EPYC).", "r²SCAN+rVV10 single point, 3 runs (15 atoms): from 12 s (16 k-points) to 28 s (25 k-points, spin-polarised) on 4 vCPUs (Intel Xeon), summing to 67 s.", "r²SCAN+rVV10 relaxation (15 atoms, 25 k-points, 5 steps): 7 s on 16 vCPUs (Intel Xeon).", "r²SCAN+rVV10 single point with band energies, 2 runs (15 atoms, 25 k-points): 7 s (bands at 27 k-points) and 9 s (bands at 37 k-points) on 16 vCPUs.", "r²SCAN+rVV10+SOC single point with band energies, 2 runs (15 atoms, 16 k-points): 8 s (bands at 8 k-points) and 9 s (with a search for the band edges over many further k-points) on 16 vCPUs (AMD EPYC).", "Together these used 16 vCPU-minutes."]}}